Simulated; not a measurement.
{"formula": "NaLaCu2F8", "space_group": "I422", "property": "relaxed structure and formation energy", "method": {"name": "r²SCAN+U (U = 3 eV on Cu)", "program": "dft", "known_error": "On oxides, oxysalts and halides of mono- and divalent Cu in our tests, each left out of the fit of its elements' energies, it missed measured formation enthalpies by 0.02 eV per atom on average. Its competing phases and elements may have used any of our builds. Put on one zero, their energies agreed within 0.13 meV per atom in nine of ten, but about one magnetic run in fifty ended in another state."}, "notes": ["A learned potential took the relaxation's first steps, and DFT finished it. No distortion of lower symmetry was looked for, except any that an order of spins or orbitals brings, so the crystal may be unstable against one.", "The hull is built from a list of measured and predicted phases of these elements, in the same method. Most of those were relaxed by a learned potential and then loosely by DFT, which in a few left the potential's cell as it was.", "The energies of the metals with a U, and of O₂, F₂ and Cl₂, each have a shift that is fitted to measured formation enthalpies.", "Through its 8 F, Na shares edges with 4 La, and corners with 8 Cu. Through its 8 F, La shares edges with 4 Na, and corners with 8 Cu. Through its 4 F, Cu shares corners with 4 Na and 4 La.", "The formation energy is relative to bcc Na, double hcp La, Cu's fitted energy and F₂'s fitted energy.", "Our list of phases has no other structure of this formula, so none was compared.", "Its gap is called direct or indirect in the zone of the magnetic cell, which is twice as large as the crystal's primitive cell and folds its bands.", "In our tests on five chlorides and bromides, the gap in r²SCAN with a U was up to 1.5 eV too narrow. We have tested no fluoride, whose gap may be several eV too narrow.", "r²SCAN+U can choose the wrong magnetic order, or give one to a crystal that really has none."], "caution": "Some of these results are doubtful; see the notes after them.", "structure": {"cell": {"a": 5.492, "c": 10.569}, "sites": [["Na", "2a", 0, 0, 0], ["La", "2b", 0, 0, 0.5], ["Cu", "4d", 0, 0.5, 0.25], ["F", "16k", 0.175, 0.3235, 0.6255]], "relaxed_in": "r²SCAN+U (U = 3 eV on Cu)", "before_relaxation": {"source": "a guess, made by putting other elements into another crystal's structure, and relaxing or resizing it with learned potentials", "space_group": "I422", "cell": {"a": 5.514, "c": 10.501}, "sites": [["Na", "2a", 0, 0, 0], ["La", "2b", 0, 0, 0.5], ["Cu", "4d", 0, 0.5, 0.25], ["F", "16k", 0.1732, 0.3266, 0.6237]]}}, "values": {"formation_energy_eV_per_atom": -2.94, "energy_above_hull_meV_per_atom": 17, "band_gap_eV": 3.69, "gap_is_direct": false, "least_direct_gap_eV": 3.76, "density_g_per_cm3": 4.59, "volume_Å3_per_atom": 13.28, "magnetic_order": "antiferromagnetic", "kind_of_order_is_decided_in_this_method": true, "net_moment_μB_per_formula_unit": 0.0, "dimensions_of_bonding": 3, "is_polar": false, "nearest_neighbours_Å": {"Cu–F": 1.9, "La–F": 2.42, "Na–F": 2.43}, "neighbours": {"Na": "8 F at 2.43 Å", "La": "8 F at 2.42 Å", "Cu": "4 F at 1.90 Å [CuF₄ square]", "F": "1 Cu at 1.90 Å, 1 La at 2.42 Å and 1 Na at 2.43 Å"}, "shortest_distances_of_other_pairs_Å": {"Na–Cu": 3.81, "La–Cu": 3.81, "Na–La": 3.88, "Cu–Cu": 3.88}, "lowest_mixture_of_other_formulas": [{"formula": "NaCuF3", "space_group": "P-1", "share_of_atoms": 0.417, "formation_energy_eV_per_atom": -2.349, "structure_is_from": "the Materials Project"}, {"formula": "LaF3", "space_group": "P-3c1", "share_of_atoms": 0.333, "formation_energy_eV_per_atom": -4.524, "structure_is_from": "the Materials Project"}, {"formula": "CuF2", "space_group": "P2_1/c", "share_of_atoms": 0.25, "formation_energy_eV_per_atom": -1.878, "structure_is_from": "the Materials Project"}], "energy_above_that_mixture_meV_per_atom": 17}, "notes_on_the_results": {"notes": ["The lowest orders that were compared lie within 1 meV per magnetic atom of each other, so in this method the crystal would order only below about 10 K, if at all, unless other pairs of spins couple more strongly.", "The relaxed crystal is itself among the listed phases, one built by analogy with a form of NaSmCu₂F₈.", "Occupations of the d shells' natural orbitals, out of 1 for each spin, with U = 3 eV on Cu: Cu, majority 1.00 × 2, 0.99 × 2, 0.98 and minority 1.00 × 2, 0.99, 0.98, 0.23.", "The electrons with a U may settle in several states, and this is the lowest that a search found in this cell."]}, "run_times": {"relaxation_and_ground_state": ["The learned potential PET-MAD, first guess at the structure, which DFT may not use (12 atoms): 10 s on 4 vCPUs (Intel Xeon).", "r²SCAN+U single point, 16 runs: from 8 s (12 atoms, 75 k-points, light settings) to 46 s (12 atoms, 256 k-points, spin-polarised) on 4 vCPUs (Intel Xeon), summing to 6.3 min.", "r²SCAN+U single point, 2 runs (24 atoms, spin-polarised): 19 s (64 k-points, light settings) and 24 s (128 k-points) on 16 vCPUs.", "r²SCAN+U search for the lowest filling of the orbitals, 2 runs (spin-polarised, light settings): 15 s (24 atoms, 8 k-points) and 24 s (12 atoms, 16 k-points) on 4 vCPUs (Intel Xeon).", "r²SCAN+U relaxation (12 atoms, 75 k-points, spin-polarised, 6 steps): 33 s on 4 vCPUs (Intel Xeon).", "r²SCAN+U single point with band energies, 2 runs (24 atoms, 128 k-points, spin-polarised): 46 s (bands at 20 k-points) and 51 s (bands at 43 k-points) on 16 vCPUs.", "Together these used 68 vCPU-minutes."]}}